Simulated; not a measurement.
{"formula": "K2CrOF5", "space_group": "Cmcm", "property": "Bader charges", "method": {"name": "r²SCAN+U (U = 1 eV on Cr), with Bader's analysis of the density", "program": "our DFT code", "known_error": "In our tests on over 100 crystals, our DFT code's and VASP's mean charges of an element differed by 0.01 e in the median, and by about 0.3 e at most, in perchlorates, where our DFT code's match a calculation with all the electrons."}, "notes": ["Sites are numbered by element in the order of the structure's list, and are given only where an element's atoms differ by 0.05 e or more.", "A Bader charge is not an oxidation state: in a salt it's usually smaller, and in an alloy it also counts how the atoms share the space.", "Our own script averages the atoms' charges, and gives any maximum of the density on a bond between two like atoms of a non-metal or metalloid to those atoms.", "The remaining notes are on the crystal's structure and ground state.", "In our tests on five chlorides and bromides, the gap in r²SCAN with a U was up to 1.5 eV too narrow. We have tested no fluoride, whose gap may be several eV too narrow.", "r²SCAN+U can choose the wrong magnetic order, or give one to a crystal that really has none."], "caution": "The crystal's structure or ground state is in some doubt; see the notes after the results.", "values": {"mean_charges_e": {"K": 0.91, "Cr": 2.33, "O": -0.62, "F": -0.71}, "charges_of_unlike_sites_e": {"F1": -0.75, "F2": -0.69, "F3": -0.7}, "mean_basin_volumes_Å3": {"K": 18.7, "Cr": 6.0, "O": 16.0, "F": 14.9}}, "structure": {"cell": {"a": 8.482, "b": 7.763, "c": 8.202}, "sites": [["K", "8e", 0.217, 0, 0], ["Cr", "4c", 0, 0.2928, 0.25], ["O", "4c", 0, 0.4945, 0.25], ["F", "4c", 0, 0.0427, 0.25], ["F", "8f", 0, 0.2665, 0.0269], ["F", "8g", 0.2161, 0.265, 0.25]], "relaxed_in": "r²SCAN+U (U = 1 eV on Cr)", "starting_structure": "a calculated one from the Materials Project"}, "ground_state": {"method": "r²SCAN+U", "program": "our DFT code", "energy_above_hull_meV_per_atom": 52, "magnetic_order": "antiferromagnetic", "kind_of_order_is_decided_in_this_method": false}, "notes_on_the_results": {"notes": ["The remaining notes are on the crystal's structure and ground state.", "The crystal's relaxation began in space group C2/c with 18 atoms in the primitive cell, and ended within 0.03 Å of the higher symmetry of space group Cmcm.", "The magnetic order is undecided, since the lowest states are too close to rank with confidence.", "The gap depends on the order: in r²SCAN+U and on the same k-points, another state, with a net moment of 1.0 μB per formula unit, has a gap that is 0.18 eV narrower."]}, "run_times": {"this_property": ["Our DFT code, r²SCAN+U single point with Bader charges (18 atoms, 150 k-points, spin-polarised): 60 s on 16 vCPUs (AMD EPYC)."]}}